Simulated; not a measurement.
{"formula": "Pd2Al", "space_group": "Pnma", "property": "relaxed structure and ground state", "method": {"name": "RPBE", "program": "dft", "in_general": "The crystal is relaxed with density functional theory in a plane-wave PAW code, using RPBE, a GGA functional, with spin. DFT starts from a learned potential's guess (PET-MAD or PET-OMat) where that lies near the starting structure, and from the starting structure too where the guess goes far. A few collinear magnetic orders are tried wherever a moment survives, and the relaxation keeps the starting symmetry unless such an order lowers it. All this is at 0 K, for perfectly ordered crystals, without zero-point energy, spin–orbit coupling, a Hubbard U or long-range dispersion forces."}, "values": {"volume_Å3_per_atom": 15.07, "density_g_per_cm3": 8.81, "formation_energy_eV_per_atom": -0.802, "band_gap_eV": 0.0, "magnetic_order": "none"}, "structure": {"cell": {"a": 5.518, "b": 4.139, "c": 7.916}, "sites": [["Pd", "4c", 0.0408, 0.25, 0.2106], ["Pd", "4c", 0.1659, 0.25, 0.5666], ["Al", "4c", 0.1972, 0.25, 0.8947]], "relaxed_in": "RPBE", "starting_structure": "a calculated one from the Materials Project", "before_relaxation": {"space_group": "Pnma", "cell": {"a": 5.42, "b": 4.072, "c": 7.813}, "sites": [["Pd", "4c", 0.0426, 0.25, 0.2118], ["Pd", "4c", 0.1658, 0.25, 0.5661], ["Al", "4c", 0.1946, 0.25, 0.8949]]}}, "notes_on_the_results": {"notes": ["Relaxed Pd₂Al: space group Pnma, 12 atoms in the primitive cell, 15.07 Å³ per atom, 8.81 g/cm³", "Neighbours: Pd1 has 5 Al (2 at 2.59, 1 at 2.65 and 2 at 2.91 Å) and 8 Pd at 2.83 to 3.02 Å. Pd2 has 5 Al (2 at 2.59, 2 at 2.60 and 1 at 2.95 Å) and 8 Pd at 2.86 to 3.02 Å. Al has 10 Pd at 2.59 to 2.95 Å. The shortest Al–Al distance is 3.44 Å.", "Formation energy: −0.802 eV per atom, from fcc Pd (space group Fm-3m, ferromagnetic in RPBE, unlike the real metal) and fcc Al (space group Fm-3m).", "Magnetism: no moments. No lower state came from starting with parallel spins.", "Band gap (RPBE): none, so it is a metal. The density of states at the Fermi level, averaged over about 0.1 eV, is 0.41 per eV per atom."]}, "run_times": {"this_calculation": ["RPBE single point, 5 runs (12 atoms): from 9 s (180 k-points, spin-polarised, light settings) to 35 s (490 k-points) on 4 vCPUs (AMD EPYC), summing to 1.7 min.", "RPBE relaxation, 2 runs (12 atoms): 16 s (240 k-points, 7 steps) and 18 s (490 k-points, 4 steps) on 16 vCPUs.", "RPBE single point with band energies (12 atoms, 240 k-points, bands at 220 k-points): 6 s on 16 vCPUs (AMD EPYC).", "Together these used 17 vCPU-minutes."]}}